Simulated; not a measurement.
{"formula": "ErCrB4", "space_group": "Pbam", "property": "orbital make-up of the electronic states", "method": {"name": "r²SCAN, with Löwdin's projections of the states", "program": "our DFT code", "known_error": "In our tests on 61 crystals, our DFT code and VASP agreed within 0.05 eV on a centre and 1 point on a share nine times in ten, but another choice of orbitals often changes a share by 10 to 60% of itself, and typically moves a centre by 0.1 eV, or by 0.3 for an early metal's d and 0.7 for a metal's p."}, "notes": ["Our DFT code projects the states on free atoms' orbitals, made orthogonal by Löwdin's method, and our own script averages over energy, so counts and shares are approximate.", "A shell's centre is the mean energy of the middle 80% of its filled states, over all its element's atoms, and its marks are the means around their 10% and 90% points. Its count includes its share of the bonds, so a formally empty shell has one too.", "Energies are from the Fermi level, and states are counted down to −17 eV. A shell may have gaps between its marks, so its centre is a mean and needn't be a level. Weight in a distant band can pull a mark far out, and the centre too.", "Densities of states are of both spins, and are converged to about 5%, except beside narrow peaks and in dips. Those at the Fermi level are averaged over about 0.1 eV, so beside a steep edge they take in its tail.", "The rest of the states lies in shells that aren't named, such as most elements' outer s, or in no orbital, as between the atoms. Most metals' empty p shells aren't projected on, so their neighbours' counts and shares take in part of that weight.", "The d shell of Er is wide enough to take in part of the neighbours' states, so its weight in the filled states and at the Fermi level can be too high.", "The remaining notes are on the crystal's structure and ground state.", "Er is calculated as trivalent, with its 4f electrons held in the core, so their moment and levels are left out. Its PAW file is pslibrary's, regenerated with an added f projector that was set by agreement with VASP.", "r²SCAN can give a metal moments that are too large, or that the real one lacks, and can choose the wrong order."], "values": {"filled_shells": {"Er 5d": {"electrons_per_atom": 2.1, "centre_eV": -4.15, "lower_mark_eV": -9.8, "upper_mark_eV": -1.1}, "Cr 3d": {"electrons_per_atom": 4.9, "centre_eV": -2.64, "lower_mark_eV": -6.4, "upper_mark_eV": -1.0}, "B 2p": {"electrons_per_atom": 2.5, "centre_eV": -4.49, "lower_mark_eV": -9.3, "upper_mark_eV": -1.8}}, "states_at_the_fermi_level_per_eV_per_atom": 0.036, "mean_states_per_eV_per_atom_in_ranges_from_the_fermi_level": {"−1.5 to 0 eV": 0.25, "−0.3 to 0 eV": 0.074, "0 to 0.3 eV": 0.05, "0 to 1.5 eV": 0.31}, "shares_at_the_fermi_level_percent": {"Cr 3d": 43, "Er 5d": 33, "B 2p": 20, "the rest": 4}, "states_at_the_fermi_level_per_eV_per_atom_of_its_element": {"Er 5d": 0.071, "Cr 3d": 0.092, "B 2p": 0.011}}, "structure": {"cell": {"a": 5.907, "b": 11.42, "c": 3.426}, "sites": [["Er", "4g", 0.1244, 0.1511, 0], ["Cr", "4g", 0.1267, 0.4171, 0], ["B", "4h", 0.0249, 0.6917, 0.5], ["B", "4h", 0.1136, 0.5469, 0.5], ["B", "4h", 0.1367, 0.9679, 0.5], ["B", "4h", 0.2166, 0.8151, 0.5]], "relaxed_in": "r²SCAN", "starting_structure": "a calculated one from the Materials Project"}, "ground_state": {"method": "r²SCAN", "program": "our DFT code", "energy_above_hull_meV_per_atom": 0, "magnetic_order_without_4f_moments": "antiferromagnetic"}, "notes_on_the_results": {"notes": ["Within 1.5 eV of the Fermi level the density of states, per eV and atom and averaged over about 0.1 eV, is highest (0.64) at the upper end of that range. Within 1.5 eV of the Fermi level it is lowest (0.030) at +0.05 eV."]}, "run_times": {"this_property": ["Our DFT code, r²SCAN single point with density of states (24 atoms, 180 k-points, 1,254-point k-mesh for the density of states, spin-polarised): 3.6 min on 16 vCPUs (AMD EPYC)."]}}